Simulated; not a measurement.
{"formula": "CaRuF5", "space_group": "C2/c", "property": "Bader charges", "method": {"name": "r²SCAN, with Bader's analysis of the density", "program": "our DFT code", "known_error": "In our tests on over 100 crystals, our DFT code's and VASP's mean charges of an element differed by 0.01 e in the median, and by about 0.3 e at most, in perchlorates, where our DFT code's match a calculation with all the electrons."}, "notes": ["A Bader charge is not an oxidation state: in a salt it's usually smaller, and in an alloy it also counts how the atoms share the space.", "Our own script averages the atoms' charges, and gives any maximum of the density on a bond between two like atoms of a non-metal or metalloid to those atoms.", "The remaining notes are on the crystal's structure and ground state.", "r²SCAN can choose the wrong magnetic order, or give one to a crystal that really has none."], "caution": "The crystal's structure or ground state is in some doubt; see the notes after the results.", "values": {"mean_charges_e": {"Ca": 1.71, "Ru": 1.84, "F": -0.71}, "mean_basin_volumes_Å3": {"Ca": 11.7, "Ru": 12.8, "F": 15.8}}, "structure": {"cell": {"a": 9.15, "b": 6.576, "c": 7.714, "beta": 114.95}, "sites": [["Ca", "4e", 0, 0.4579, 0.25], ["Ru", "4a", 0, 0, 0], ["F", "4e", 0, 0.1017, 0.25], ["F", "8f", 0.0106, 0.2995, 0.9697], ["F", "8f", 0.2351, 0.0201, 0.6216]], "relaxed_in": "r²SCAN", "starting_structure": "a calculated one from the Open Quantum Materials Database"}, "ground_state": {"method": "r²SCAN", "program": "our DFT code", "energy_above_hull_meV_per_atom": 35, "magnetic_order": "antiferromagnetic"}, "notes_on_the_results": {"notes": ["The remaining notes are on the crystal's structure and ground state.", "The crystal's relaxation moved far from the starting structure.", "Without a U, the gap in r²SCAN of a compound with moments on an open d shell can be several times too narrow.", "The ground state leaves out spin–orbit coupling, which is strong on Ru, and can change or remove the moments, and with them the order and any gap."]}, "run_times": {"this_property": ["Our DFT code, r²SCAN single point with Bader charges (28 atoms, 96 k-points, spin-polarised): 64 s on 16 vCPUs (Intel Xeon)."]}}